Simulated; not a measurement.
{"formula": "Pd2Pt3Sn2", "space_group": "C2/m", "property": "plasma frequency and Fermi velocity", "method": {"name": "r²SCAN", "program": "The DFT code and BoltzTraP2 26.3.1", "known_error": "In our tests on 28 metals, its plasma frequencies missed the measured ones by 13% in the median and were mostly too high, most of all in the magnets Fe and FeSn, at 1.7 and 2.6 times the measured."}, "notes": ["BoltzTraP2 interpolated the bands from 1363 irreducible k-points. The sums over the Fermi surface are at 300 K, without spin–orbit coupling. The plasma frequency is Drude's, unscreened. All electrons are taken to have one mean free path λ, which isn't calculated. Correlations that make electrons heavier are left out."], "structure": {"cell": {"a": 8.693, "b": 3.992, "c": 7.993, "beta": 117.49}, "sites": [["Pd", "4i", 0.2433, 0, 0.8663], ["Pt", "2a", 0, 0, 0], ["Pt", "4i", 0.2529, 0, 0.3788], ["Sn", "4i", 0.5013, 0, 0.2613]], "relaxed_in": "r²SCAN", "starting_structure": "a calculated one from the Alexandria database"}, "values": {"plasma_frequency_eV": 5.38, "rms_fermi_velocity_1e5_m_per_s": 6.81, "resistivity_times_mean_free_path_1e-16_ohm_m2": 12.5, "lowest_plasma_frequency_eV": 4.59, "highest_plasma_frequency_eV": 6.13, "resistivity_times_mean_free_path_along_best_axis_1e-16_ohm_m2": 9.88, "resistivity_times_mean_free_path_along_worst_axis_1e-16_ohm_m2": 15.8}, "ground_state": {"method": "r²SCAN", "program": "dft", "energy_above_hull_meV_per_atom": 71, "magnetic_order": "none"}, "notes_on_the_results": {"notes": ["The plasma frequency is 6.13 eV at 10° from the normal to the bc plane, 5.30 along b and 4.59 at 10° from c, with a root mean square of 5.38. On their own k-mesh, these sums have 0.42 states per eV and atom at the Fermi level.", "The resistivity times λ is 9.88 × 10⁻¹⁶ Ω m² at 13° from a, 13.2 along b and 15.8 at 13° from the normal to the ab plane, with a harmonic mean of 12.5."]}, "run_times": {"this_property": ["r²SCAN single point with band energies, 5 runs (7 atoms, 400 k-points): from 11 s (bands at 163 k-points) to 21 s (bands at 1,363 k-points) on 16 vCPUs (AMD EPYC), summing to 75 s.", "BoltzTraP2, band interpolation and Boltzmann transport, 3 runs (7 atoms, 5 bands): from 10 s (163 irreducible k-points) to 15 s (1,363 irreducible k-points) on 4 vCPUs (AMD EPYC), summing to 35 s.", "Together these used 22 vCPU-minutes."]}}